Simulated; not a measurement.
{"formula": "C4H7LiO6", "space_group": "P2_1/c", "property": "relaxed structure and formation energy", "method": {"name": "r²SCAN+rVV10", "program": "dft", "known_error": "On molecular and organic crystals with hydrogen in our tests, none with a Hubbard U, it put 14 formation energies 0.1 eV per atom below their measured enthalpies, and made volumes 5% too small, on average. Its competing phases and elements may have used any of our builds. Put on one zero, their energies agreed within 0.13 meV per atom in nine of ten, but about one magnetic run in fifty ended in another state."}, "notes": ["A learned potential took the relaxation's first steps, and DFT finished it. No distortion of lower symmetry was looked for, except any that an order of spins or orbitals brings, so the crystal may be unstable against one.", "The hull is built from a list of measured and predicted phases of these elements, in the same method. Most of those were relaxed by a learned potential and then loosely by DFT, which in a few left the potential's cell as it was.", "The formation energy leaves out zero-point energy, which matters with so much hydrogen.", "An organic compound can lie far above the hull and still keep, since its bonds change only over high barriers.", "The groups are judged by their atoms' distances, and leave out bonds to metals.", "A label such as H1 counts that element's sites, in the structure's order.", "The formation energy is relative to bcc Li, H₂ molecules, graphite and O₂ molecules.", "Our list of phases has no other structure of this formula, so none was compared.", "The gap in r²SCAN+rVV10 is typically 20 to 30% too narrow, by our tests."], "caution": "Some of these results are doubtful; see the notes after them.", "values": {"formation_energy_eV_per_atom": -0.969, "energy_above_hull_meV_per_atom": 116, "cohesive_energy_eV_per_atom": 4.63, "band_gap_eV": 3.4, "density_g_per_cm3": 1.69, "volume_Å3_per_atom": 8.63, "magnetic_order": "none", "covalent_groups_of_non_metals_per_formula_unit": {"C4H3O4": 1, "H2O": 2}, "dimensions_of_bonding": 1, "is_polar": false, "nearest_neighbours_Å": {"H–O": 0.97, "H–C": 1.08, "C–O": 1.24, "Li–O": 1.92}, "neighbours": {"Li": "4 O at 1.92 to 2.01 Å [LiO₄, with angles of 92 to 142°]", "H1 and H2": "1 C at 1.08 to 1.09 Å", "H3 and H4": "1 O at 0.98 to 0.99 Å, facing 1 O at 1.67 to 1.74 Å (O–H···O 174°)", "H5": "2 O at 1.07 and 1.36 Å (176° apart)", "H6 and H7": "1 O at 0.97 to 0.98 Å, facing 1 O at 1.78 to 1.96 Å (O–H···O 165 to 175°)", "C1 and C2": "1 H at 1.08 to 1.09 Å and 2 C at 1.34 to 1.49 Å (C–C–C 130 to 131°)", "C3 and C4": "2 O at 1.24 to 1.30 Å (120 to 122° apart) and 1 C at 1.48 to 1.49 Å", "O1": "2 H at 0.98 and 0.99 Å (105° apart) and 2 Li at 1.97 and 2.01 Å (Li–O–Li 100°)", "O2": "1 C at 1.24 Å and 1 Li at 1.96 Å", "O3": "2 H at 0.97 and 0.98 Å (104° apart) and 1 Li at 1.92 Å", "O4": "1 C at 1.28 Å and 1 H at 1.36 Å", "O5": "1 C at 1.24 Å", "O6": "1 H at 1.07 Å and 1 C at 1.30 Å"}, "shortest_distances_of_other_pairs_Å": {"Li–Li": 3.05}, "lowest_mixture_of_other_formulas": [{"formula": "H2O", "space_group": "R-3", "share_of_atoms": 0.5, "formation_energy_eV_per_atom": -1.067, "structure_is_from": "the Materials Project"}, {"formula": "LiHCO3", "space_group": "P-1", "share_of_atoms": 0.333, "formation_energy_eV_per_atom": -1.654, "structure_is_by_analogy": true}, {"formula": "C", "share_of_atoms": 0.167}], "energy_above_that_mixture_meV_per_atom": 116}, "measured": ["Measured at 100 K: a = 5.833 Å, b = 5.944 Å, c = 19.549 Å and β = 106.05° (Malaspina et al., CrystEngComm, 2020; COD 7240724). The relaxed volume is 4.6% smaller. In the measured cell, the relaxed fractional coordinates put every atom within 0.12 Å of its measured place.", "Measured: volume 9.02 Å³/atom (25 K, diffraction).", "Measured: volume 9.05 Å³/atom (100 K, diffraction)."], "structure": {"cell": {"a": 5.778, "b": 5.775, "c": 19.391, "beta": 106.16}, "sites": [["Li", "4e", 0.0101, 0.1004, 0.2258], ["H", "4e", 0.0166, 0.2498, 0.5907], ["H", "4e", 0.0252, 0.7443, 0.0322], ["H", "4e", 0.1356, 0.7447, 0.6683], ["H", "4e", 0.1458, 0.2423, 0.8538], ["H", "4e", 0.3966, 0.2461, 0.5045], ["H", "4e", 0.4142, 0.2491, 0.2731], ["H", "4e", 0.4247, 0.2263, 0.195], ["C", "4e", 0.1657, 0.7488, 0.4449], ["C", "4e", 0.1899, 0.7473, 0.0157], ["C", "4e", 0.3509, 0.7417, 0.4051], ["C", "4e", 0.4104, 0.7467, 0.0779], ["O", "4e", 0.0038, 0.2237, 0.8122], ["O", "4e", 0.2856, 0.729, 0.3389], ["O", "4e", 0.3114, 0.2374, 0.2237], ["O", "4e", 0.3809, 0.244, 0.4329], ["O", "4e", 0.382, 0.7514, 0.6392], ["O", "4e", 0.4206, 0.2483, 0.0609]], "relaxed_in": "r²SCAN+rVV10", "before_relaxation": {"source": "a measured one from the Crystallography Open Database", "space_group": "P2_1/c", "cell": {"a": 5.833, "b": 5.944, "c": 19.549, "beta": 106.05}, "sites": [["Li", "4e", 0.0083, 0.1158, 0.2223], ["H", "4e", 0.0152, 0.2495, 0.5877], ["H", "4e", 0.0286, 0.7431, 0.0359], ["H", "4e", 0.1371, 0.737, 0.6725], ["H", "4e", 0.1403, 0.237, 0.8486], ["H", "4e", 0.3959, 0.2461, 0.4995], ["H", "4e", 0.4177, 0.2497, 0.2684], ["H", "4e", 0.4203, 0.2276, 0.1911], ["C", "4e", 0.1675, 0.7498, 0.4487], ["C", "4e", 0.1926, 0.7467, 0.0192], ["C", "4e", 0.3518, 0.7427, 0.4088], ["C", "4e", 0.4126, 0.7472, 0.0808], ["O", "4e", 0.0015, 0.2122, 0.8091], ["O", "4e", 0.2848, 0.7302, 0.3433], ["O", "4e", 0.3128, 0.2357, 0.2207], ["O", "4e", 0.3808, 0.2445, 0.4304], ["O", "4e", 0.3848, 0.7498, 0.6413], ["O", "4e", 0.4234, 0.2493, 0.0576]]}}, "notes_on_the_results": {"notes": ["Through its 4 O, Li shares corners with 2 Li (Li–O–Li 100°). That count leaves out C.", "The strongest bonds, judged by their lengths, form chains, and the shortest contact between those is H–O at 1.67 Å. Between atoms other than H it is O–O at 2.66 Å.", "The relaxed crystal is itself among the listed phases, and the Materials Project or the COD lists a sample in its space group.", "No moments survive from a start with parallel spins.", "Whether the band gap is direct is left open, since the calculated cell is nearly 2 copies of a smaller one, whose bands it folds together."]}, "run_times": {"relaxation_and_ground_state": ["The learned potential PET-MAD, first guess at the structure, which DFT may not use (72 atoms): 24 s on 4 vCPUs (Intel Xeon).", "r²SCAN+rVV10 single point (72 atoms, 16 k-points, spin-polarised): 17 s on 16 vCPUs (AMD EPYC).", "r²SCAN+rVV10 relaxation, 2 runs (72 atoms): 20 s (64 k-points, 2 steps) and 28 s (16 k-points, 11 steps) on 16 vCPUs (AMD EPYC).", "r²SCAN+rVV10 single point with band energies, 3 runs (72 atoms, 18 k-points): from 12 s (bands at 10 k-points) to 32 s (bands at 57 k-points) on 16 vCPUs (AMD EPYC), summing to 60 s.", "Together these used 35 vCPU-minutes."]}}